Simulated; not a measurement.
{"formula": "Sr3RhBi", "space_group": "C2/m", "property": "band gap", "method": {"name": "HSE06, without phonons or spin–orbit coupling", "program": "dft", "known_error": "In our tests HSE06 closed several narrow gaps, of up to 0.3 eV, and an optical one of 0.75 eV. A zero can also be false where the real crystal has a lower symmetry."}, "notes": ["The run keeps the crystal's symmetry, so it could miss a gap that needs orbitals or charges to order.", "An atomic sphere holds only a third to three quarters of a 4d or 5d ion's spin.", "The remaining notes are on the crystal's structure and ground state.", "r²SCAN+rVV10 can give a metal moments that are too large, or that the real one lacks, and can choose the wrong order."], "caution": "The crystal's structure or ground state is in some doubt; see the notes after the results.", "structure": {"cell": {"a": 17.163, "b": 4.562, "c": 9.123, "beta": 96.65}, "sites": [["Sr", "4i", 0.055, 0, 0.1787], ["Sr", "4i", 0.2413, 0, 0.8037], ["Sr", "4i", 0.3901, 0, 0.4481], ["Rh", "4i", 0.2244, 0, 0.4682], ["Bi", "4i", 0.3935, 0, 0.0833]], "relaxed_in": "r²SCAN+rVV10", "starting_structure": "a calculated one from the Alexandria database"}, "values": {"band_gap_eV": 0.0, "sizes_of_the_largest_moments_within_atomic_spheres_μB": {"Rh": 0.37}}, "ground_state": {"method": "r²SCAN+rVV10", "program": "dft", "energy_above_hull_meV_per_atom": 110, "band_gap_eV": 0.0, "band_gap_with_spin_orbit_eV": 0.0, "magnetic_order": "antiferromagnetic", "kind_of_order_is_decided_in_this_method": false}, "notes_on_the_results": {"notes": ["The valence and conduction bands overlap, by at least 0.17 eV.", "The remaining notes are on the crystal's structure and ground state.", "The magnetic order is undecided, since the lowest states are too close to rank with confidence."]}, "run_times": {"this_property": ["HSE06 single point with band energies (20 atoms, 20 k-points, bands at 10 k-points, spin-polarised): 5.2 min on 32 vCPUs (Intel Xeon)."]}}